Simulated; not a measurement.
{"formula": "MnSnO3", "space_group": "R-3", "property": "lattice thermal conductivity", "of": {"temperature_K": 600}, "method": {"name": "the phonons' Boltzmann equation with three-phonon, four-phonon and isotope scattering but none by spins, and wave-like tunnelling between branches, on forces from r²SCAN+U", "program": "The DFT code, phono3py 4.13 and FourPhonon 1.3, with our own scripts for the force constants", "known_error": "In our test of r²SCAN near 300 K on 7 crystals with such strongly damped phonons, it was typically a factor of 1.4 from the measured value, and mostly too low. None of those was a metal or a magnet, or held hydrogen."}, "notes": ["The conductivity is a mean over directions, for the perfect lattice as it is at 0 K, whether or not that survives to this temperature.", "The force constants were fitted to the forces in 142 randomly displaced supercells, with Born charges found by perturbation theory with PBEsol+U, on the crystal as relaxed in that, with a U of 3.9 eV on Mn.", "The forces are those of the antiferromagnetic state that was calculated, at 0 K. Heat that the spins carry is left out, and so is their scattering of phonons. That scattering would lower the lattice's part, above all where the spins are disordered. In our test at 300 K, MnF₂, MnO and MnTe, and NiO and Fe₂O₃ with a U, came out at 0.7 to 1.4 times their measured conductivities, but Cr₂O₃ at 3.4 times.", "The strongest bonds set the cubic forces' share, which says little of a loosely held atom.", "The carriers' medians are weighted by the heat that each mode carries, and that of the free path needn't be the product of the other two. These medians follow whichever modes still carry the heat, so more scattering can raise them.", "Branches are counted from the lowest at each wavevector.", "The phonons' mesh has 1,089 wavevectors, and a listed mode's share of the heat is that of all its equivalent wavevectors together. The modes nearest Γ also stand for the longer waves that the mesh misses, so their shares, and those of the lowest frequencies, depend on the mesh.", "Tunnelling between branches is in the conductivity, and is left out of the shares of the heat and of the medians.", "The grains' walls are taken to scatter every phonon. The values by axis within one grain have the bulk crystal's tunnelling.", "The heat capacity and the diffusivity too are the vibrations' alone.", "Wavevectors q are in the reciprocal axes of the conventional cell.", "The values leave out spin–orbit coupling.", "The remaining notes are on the crystal's structure and ground state.", "In our tests on oxides of divalent Mn or Ni, the gap in r²SCAN with a U was mostly too narrow, by up to 1.8 eV.", "r²SCAN+U can choose the wrong magnetic order, or give one to a crystal that really has none."], "caution": "Some of these results are doubtful; see the notes after them.", "structure": {"cell": {"a": 5.371, "c": 14.531}, "sites": [["Mn", "6c", 0, 0, 0.1376], ["Sn", "6c", 0, 0, 0.3486], ["O", "18f", 0.0172, 0.3089, 0.254]], "relaxed_in": "r²SCAN+U (U = 1.7 eV on Mn)", "starting_structure": "a measured one from the Crystallography Open Database"}, "values": {"conductivity_W_per_m_K": 4.0, "conductivity_by_axis_W_per_m_K": {"a": 4.4, "b": 4.4, "c": 3.2}, "isotopically_pure_conductivity_W_per_m_K": 4.0, "conductivity_in_100_nm_grains_W_per_m_K": 3.0, "conductivity_by_axis_within_one_100_nm_grain_W_per_m_K": {"a": 3.3, "b": 3.3, "c": 2.4}, "frequency_below_which_heat_is_carried_in_100_nm_grains_cm-1": {"50%": 79, "90%": 215}, "percent_of_heat_by_the_lowest_three_branches_in_100_nm_grains": 77, "lattice_thermal_diffusivity_mm2_per_s": 1.3, "isochoric_heat_capacity_MJ_per_m3_K": 3.2, "heat_carriers": {"median_free_path_nm": 26, "median_speed_km_per_s": 3.1, "median_lifetime_ps": 6.4, "percent_of_heat_capacity_that_carries_half_the_heat": 0.58}, "frequency_below_which_heat_is_carried_cm-1": {"50%": 64, "90%": 179}, "percent_of_heat_by_frequency_cm-1": {"0 to 50": 38, "50 to 100": 40, "100 to 150": 8, "150 to 200": 6, "200 to 250": 3, "250 to 300": 1, "over 300": 4}, "percent_of_heat_by_branch": {"1": 17, "2": 40, "3": 27, "4": 1, "5": 2, "6": 2, "7 to 30": 12}, "modes_that_carry_the_most_heat": [{"branch": 3, "at": "q = (1/11, 0, 0)", "equivalent_wavevectors": 6, "frequency_cm-1": 44, "speed_km_per_s": 6.7, "lifetime_ps": 21, "percent_of_heat": 8.2}, {"branch": 2, "at": "q = (1/11, 0, 0)", "equivalent_wavevectors": 6, "frequency_cm-1": 22, "speed_km_per_s": 3.4, "lifetime_ps": 63, "percent_of_heat": 6.4}, {"branch": 2, "at": "q = (1/11, 0, 1/3)", "equivalent_wavevectors": 6, "frequency_cm-1": 34, "speed_km_per_s": 3.3, "lifetime_ps": 38, "percent_of_heat": 3.6}, {"branch": 3, "at": "q = (0, 0, 1/3)", "equivalent_wavevectors": 2, "frequency_cm-1": 43, "speed_km_per_s": 5.5, "lifetime_ps": 24, "percent_of_heat": 2.9}, {"branch": 1, "at": "q = (0, 1/11, 1/3)", "equivalent_wavevectors": 6, "frequency_cm-1": 33, "speed_km_per_s": 3.3, "lifetime_ps": 25, "percent_of_heat": 2.4}, {"branch": 2, "at": "q = (0, 1/11, 1/3)", "equivalent_wavevectors": 6, "frequency_cm-1": 33, "speed_km_per_s": 3.3, "lifetime_ps": 24, "percent_of_heat": 2.3}, {"branch": 3, "at": "q = (1/11, 1/11, 0)", "equivalent_wavevectors": 6, "frequency_cm-1": 76, "speed_km_per_s": 6.4, "lifetime_ps": 7.6, "percent_of_heat": 2.2}, {"branch": 2, "at": "q = (1/11, 1/11, 0)", "equivalent_wavevectors": 6, "frequency_cm-1": 39, "speed_km_per_s": 3.3, "lifetime_ps": 27, "percent_of_heat": 2.0}], "heat_capacity_weighted_anharmonic_linewidth_percent_of_frequency": 4.3, "cubic_forces_at_classical_thermal_displacements_percent_of_harmonic": 21, "four_phonon_percent_of_heat_carrying_phonons_scattering": 14, "tunnelling_percent_of_conductivity": 12}, "ground_state": {"method": "r²SCAN+U", "program": "dft", "energy_above_hull_meV_per_atom": 1, "magnetic_order": "antiferromagnetic"}, "notes_on_the_results": {"notes": ["The conductivity would be 15% higher without four-phonon scattering, and unchanged in the relaxation-time approximation.", "Our own correction for the longest sound waves, which phono3py's mesh samples poorly, gives 12% of the conductivity.", "Tunnelling isn't calculated again for the mean values without four-phonon scattering, with one isotope of each element and in grains, but is held at 0.47 W/(m K).", "By the fitted force constants, the lowest optical mode at Γ is 139 cm⁻¹, moving the atoms mostly along c, with 58% of its kinetic energy on Sn and 39% on Mn; and the lowest mode of the waves that double the cell, at q = (0, 0, 3/2), is 70 cm⁻¹, moving the atoms mostly perpendicular to c, with 69% of its kinetic energy on Sn, 20% on O and 11% on Mn.", "At 600 K its phonons are strongly damped. Heat then also shifts their frequencies, which is left out, and can change the value by a third or more.", "A separate calculation of its harmonic spectrum, by frozen waves, found no imaginary mode at its own wavevectors."]}, "run_times": {"this_property": ["Drawing of randomly displaced supercells: 3 s on 4 vCPUs (Intel Xeon).", "r²SCAN+U single point, 146 runs (spin-polarised): from 10 s (30 atoms, 18 k-points) to 45 s (40 atoms, 18 k-points) on 16 vCPUs (AMD EPYC), summing to 47 min.", "PBEsol+U single point, 2 runs (10 atoms, spin-polarised): 8 s (98 k-points) and 19 s (7×7×7 k-mesh) on 4 vCPUs (AMD EPYC).", "PBEsol+U relaxation (10 atoms, 98 k-points, spin-polarised, 5 steps): 12 s on 4 vCPUs (AMD EPYC).", "PBEsol+U single point with band energies (10 atoms, 7×7×7 k-mesh, bands at 89 k-points, spin-polarised): 13 s on 16 vCPUs (AMD EPYC).", "PBEsol+U single point with band energies, 2 runs (10 atoms, 7×7×7 k-mesh, spin-polarised): 22 s (bands at 19 k-points) and 23 s (bands at 28 k-points) on 4 vCPUs (AMD EPYC).", "PBEsol+U DFPT permittivity and Born charges with their ground state (10 atoms, 6×6×6 k-mesh, 6×6×6 k-mesh for the field's response in a reduced basis, 800-point k-mesh for the sum of the electric susceptibility, spin-polarised): 2.9 min on 16 vCPUs (AMD EPYC).", "phono3py and FourPhonon, phonon Boltzmann transport with three-phonon scattering and randomly sampled four-phonon processes, after a fit of force constants to given forces (10 atoms, 1,089 three-phonon q-points): 4.5 min on 16 vCPUs (AMD EPYC).", "Together these used 15 vCPU-hours."]}}